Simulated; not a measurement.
{"series": "BN(CH3)2* → N(CH3)2* + B*, on the clean faces of conductors", "what_changes": "the face", "about": "These values are gathered from the members' own records, and the series may have further members that aren't given here. A pair of members is compared in the methods that have both. The methods disagree on it if two put it in opposite orders, each by more than any stated margin, and it's otherwise too close to tell if one is within that margin. Signs are counted likewise. A percentage is null where the mean size is within the margin. Agreement between methods doesn't show that they're right.", "quantities": [{"quantity": "the reaction's energy, in eV", "methods_and_checks": ["Plane-wave PAW DFT. rev-vdW-DF2 made the structures and vibrations, from starts that learned potentials proposed, and r²SCAN+rVV10, optB88-vdW and RPBE are single points on those structures. optB88-vdW is close kin to rev-vdW-DF2, so their agreement shows little, and RPBE has no dispersion, so it binds large fragments too weakly. A star marks what is adsorbed. Each fragment is alone in its cell on a clean face, where a film that grows is crowded and rough. Energies are electronic, with no zero-point energy unless they say so. Against 9 binding energies of H, O and small molecules on Ru, Rh and Ir, derived from measurements, the mean absolute error was 0.33 eV (29% of the mean size) in rev-vdW-DF2, 0.49 (43%) in r²SCAN+rVV10, 0.33 (29%) in optB88-vdW and 0.29 (25%) in RPBE. In rev-vdW-DF2, all of them were too strong. RPBE's error is mostly that of NH₃ and two alkanes, which it binds too weakly or not at all. In rev-vdW-DF2, 7 differences between them of over 0.2 eV (0.61 on average) were 25% off, and 100% had the right sign. So rev-vdW-DF2 missed our pass mark (0.2 eV and 25%, with differences under 50% off and 85% right in sign). Trends between faces are barely tested. No measured case had a halogen, a precursor or a large ligand, or was on Mo or a compound."], "members": [{"member": "Mo(110)", "rev-vdW-DF2": 0.47, "r²SCAN+rVV10": 0.39, "optB88-vdW": 0.48, "RPBE": 0.63}, {"member": "Mo(111)", "rev-vdW-DF2": 0.27, "r²SCAN+rVV10": 0.11, "optB88-vdW": 0.26, "RPBE": 0.34}, {"member": "Mo(321)", "rev-vdW-DF2": 0.11, "r²SCAN+rVV10": 0.02, "optB88-vdW": 0.08, "RPBE": -0.02}, {"member": "W(110)", "rev-vdW-DF2": 0.44, "r²SCAN+rVV10": 0.35, "optB88-vdW": 0.47, "RPBE": 0.6}], "agreement": {"margin": 0.05, "all methods but RPBE": {"on_each_member's_sign": {"agree": 3, "disagree": 0, "too_close_to_tell": 1}, "on_each_pair's_order": {"agree": 5, "disagree": 0, "too_close_to_tell": 1}}, "all methods": {"on_each_member's_sign": {"agree": 3, "disagree": 0, "too_close_to_tell": 1}, "on_each_pair's_order": {"agree": 5, "disagree": 0, "too_close_to_tell": 1}}, "r²SCAN+rVV10 against rev-vdW-DF2": {"on_each_member's_sign": {"agree": 3, "disagree": 0, "too_close_to_tell": 1}, "on_each_pair's_order": {"agree": 5, "disagree": 0, "too_close_to_tell": 1}, "mean_difference": -0.105, "mean_absolute_difference_as_percent_of_the_mean_size": 32.6, "mean_absolute_difference_in_changes_between_members_as_percent_of_their_mean_size": 19.2}, "optB88-vdW against rev-vdW-DF2": {"on_each_member's_sign": {"agree": 4, "disagree": 0}, "on_each_pair's_order": {"agree": 5, "disagree": 0, "too_close_to_tell": 1}, "mean_difference": 0.0, "mean_absolute_difference_as_percent_of_the_mean_size": 6.2, "mean_absolute_difference_in_changes_between_members_as_percent_of_their_mean_size": 16.0}, "RPBE against rev-vdW-DF2": {"on_each_member's_sign": {"agree": 3, "disagree": 0, "too_close_to_tell": 1}, "on_each_pair's_order": {"agree": 5, "disagree": 0, "too_close_to_tell": 1}, "mean_difference": 0.065, "mean_absolute_difference_as_percent_of_the_mean_size": 40.3, "mean_absolute_difference_in_changes_between_members_as_percent_of_their_mean_size": 76.8}}}, {"quantity": "the barrier, as the rise from the reactants to the highest of them, the top and the products, in eV", "methods_and_checks": ["Plane-wave PAW DFT. rev-vdW-DF2 made the structures and vibrations, from starts that learned potentials proposed, and r²SCAN+rVV10, optB88-vdW and RPBE are single points on those structures. optB88-vdW is close kin to rev-vdW-DF2, so their agreement shows little, and RPBE has no dispersion, so it binds large fragments too weakly. A star marks what is adsorbed. Each fragment is alone in its cell on a clean face, where a film that grows is crowded and rough. Energies are electronic, with no zero-point energy unless they say so. Against 15 barriers of small molecules on Ru, Rh, Ir and NiAl, derived from measurements (three are those of functionals that match molecular beams, one of them RPBE), the mean absolute error was 0.41 eV (46% of the mean size) in rev-vdW-DF2, 0.50 (55%) in r²SCAN+rVV10, 0.35 (39%) in optB88-vdW and 0.16 (18%) in RPBE. On average rev-vdW-DF2 put the 7 from the gas 0.56 eV (77%) too low, the 5 splittings on the surface 0.29 eV (31%) too low and the 3 recombinations 0.28 eV (22%) too high. In rev-vdW-DF2, 29 differences between them of over 0.2 eV (0.87 on average) were 58% off, and 86% had the right sign. So rev-vdW-DF2 missed our pass mark (0.2 eV and 25%, with differences under 50% off and 85% right in sign). RPBE met it. Trends between faces are barely tested. No measured case had a halogen, a precursor or a large ligand, or was on Mo or a silicide."], "members": [{"member": "Mo(110)", "rev-vdW-DF2": 1.39, "r²SCAN+rVV10": 1.44, "optB88-vdW": 1.39, "RPBE": 1.38}, {"member": "Mo(111)", "note": "The minimum just after the top lies 0.20 eV below the products apart, so the way back from there is that much higher.", "rev-vdW-DF2": 1.1, "r²SCAN+rVV10": 1.11, "optB88-vdW": 1.09, "RPBE": 0.99}, {"member": "Mo(321)", "rev-vdW-DF2": 1.22, "r²SCAN+rVV10": 1.22, "optB88-vdW": 1.21, "RPBE": 1.08}, {"member": "W(110)", "rev-vdW-DF2": 1.31, "r²SCAN+rVV10": 1.37, "optB88-vdW": 1.3, "RPBE": 1.29}], "agreement": {"margin": 0.05, "all methods but RPBE": {"on_each_member's_sign": {"agree": 4, "disagree": 0}, "on_each_pair's_order": {"agree": 6, "disagree": 0}}, "all methods": {"on_each_member's_sign": {"agree": 4, "disagree": 0}, "on_each_pair's_order": {"agree": 6, "disagree": 0}}, "r²SCAN+rVV10 against rev-vdW-DF2": {"on_each_member's_sign": {"agree": 4, "disagree": 0}, "on_each_pair's_order": {"agree": 6, "disagree": 0}, "mean_difference": 0.03, "mean_absolute_difference_as_percent_of_the_mean_size": 2.4, "mean_absolute_difference_in_changes_between_members_as_percent_of_their_mean_size": 22.9}, "optB88-vdW against rev-vdW-DF2": {"on_each_member's_sign": {"agree": 4, "disagree": 0}, "on_each_pair's_order": {"agree": 6, "disagree": 0}, "mean_difference": -0.0075, "mean_absolute_difference_as_percent_of_the_mean_size": 0.6, "mean_absolute_difference_in_changes_between_members_as_percent_of_their_mean_size": 3.1}, "RPBE against rev-vdW-DF2": {"on_each_member's_sign": {"agree": 4, "disagree": 0}, "on_each_pair's_order": {"agree": 6, "disagree": 0}, "mean_difference": -0.07, "mean_absolute_difference_as_percent_of_the_mean_size": 5.6, "mean_absolute_difference_in_changes_between_members_as_percent_of_their_mean_size": 50.0}}}]}